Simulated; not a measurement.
{"formula": "MgRuGe", "space_group": "Pnma", "property": "plasma frequency and Fermi velocity", "method": {"name": "r²SCAN", "program": "The DFT code and BoltzTraP2 26.3.1", "known_error": "In our tests on 28 metals, its plasma frequencies missed the measured ones by 13% in the median and were mostly too high, most of all in the magnets Fe and FeSn, at 1.7 and 2.6 times the measured."}, "notes": ["BoltzTraP2 interpolated the bands from 1211 irreducible k-points. The sums over the Fermi surface are at 300 K, without spin–orbit coupling. The plasma frequency is Drude's, unscreened. All electrons are taken to have one mean free path λ, which isn't calculated. Correlations that make electrons heavier are left out."], "values": {"plasma_frequency_eV": 2.79, "rms_fermi_velocity_1e5_m_per_s": 3.51, "resistivity_times_mean_free_path_1e-16_ohm_m2": 23.6, "lowest_plasma_frequency_eV": 2.59, "highest_plasma_frequency_eV": 2.94, "resistivity_times_mean_free_path_along_best_axis_1e-16_ohm_m2": 20.0, "resistivity_times_mean_free_path_along_worst_axis_1e-16_ohm_m2": 26.8}, "structure": {"cell": {"a": 6.759, "b": 4.044, "c": 7.142}, "sites": [["Mg", "4c", 0.0117, 0.25, 0.1664], ["Ru", "4c", 0.1525, 0.25, 0.5483], ["Ge", "4c", 0.2936, 0.25, 0.8665]], "relaxed_in": "r²SCAN", "starting_structure": "a calculated one from the Alexandria database"}, "ground_state": {"method": "r²SCAN", "program": "dft", "energy_above_hull_meV_per_atom": 38, "magnetic_order": "none"}, "notes_on_the_results": {"notes": ["The plasma frequency is 2.94 eV along a, 2.83 along b and 2.59 along c, with a root mean square of 2.79. On their own k-mesh, these sums have 0.39 states per eV and atom at the Fermi level.", "The resistivity times λ is 20.0 × 10⁻¹⁶ Ω m² along a, 25.0 along b and 26.8 along c, with a harmonic mean of 23.6.", "The remaining notes are on the crystal's structure and ground state.", "The crystal lies 38 meV per atom above another structure of this formula, one from OQMD in space group P4/nmm."]}, "run_times": {"this_property": ["r²SCAN single point with band energies, 7 runs (12 atoms, 224 k-points): from 10 s (bands at 81 k-points) to 35 s (bands at 1,211 k-points) on 16 vCPUs, summing to 2.1 min.", "BoltzTraP2, band interpolation and Boltzmann transport, 4 runs (12 atoms): from 2 s (7 bands, 81 irreducible k-points) to 9 s (8 bands, 1,211 irreducible k-points) on 4 vCPUs (Intel Xeon), summing to 18 s.", "Together these used 35 vCPU-minutes."]}}